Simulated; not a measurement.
{"what": "One Cl atom of 25 eV hits a free monolayer of h-BN, along the normal, as an ion from a plasma would", "aimed_at": "a point 0.1 Å from the highest B atom", "series": "Other records change one of the energy, the projectile, the angle, the aim and the surface.", "method": "Born–Oppenheimer dynamics on r²SCAN forces from plane-wave PAW DFT in VASP, at a cutoff of 400 eV, with the PAW files B_GW, N_GW_new and Cl_h, the Γ point, Gaussian smearing of 0.08 eV and no dipole correction. Our script moved the atoms by velocity Verlet, with a varying time step. The slab was relaxed in r²SCAN, to forces of 0.01 eV/Å, and starts at rest, with no thermal or zero-point motion. The Cl arrives as a neutral atom with 25 eV far from the surface, and stands for an ion that has been neutralised on its way in. It starts spin-polarised, and the total spin is free to change. Atoms over 8.1 Å to the side of the first contact have a weak friction, which takes up what would have spread sideways, unless the projectile has touched them or they're off their sites. Spin-polarised states are tried as atoms come loose. They're also tried every 70 steps while a bond is broken. From 195 fs on, up to 32 more trials come every four steps while a recoil of B, C, N, O, S, Se, Mo or W that has been torn from its bonds has no moment, or has come back with a high spin (when a lower one is tried), and up to 20 of them every ten steps while a bond is broken and there's no spin. A torn recoil counts as loose. If a trial's state is lower, and the atom or group that gains the moment is loose, that gets the difference back as motion, having been pulled back by too high a state. Otherwise the difference is lost. Whatever comes clear of the slab is taken out of the cell, and its energy is corrected for the rest of its way by calculating it and the slab apart. The run ends 60 fs after the last atom had 1 eV or was on its way out, or at a limit of time or steps. It goes on for up to 510 fs after the hardest collision while a halogen, or a projectile heavier than He, is driven in and most of the energy is potential, since it may then rebound. If a bond has changed, or the slab has gained or lost an atom, it's then relaxed with its back held, which is a sudden quench.", "surface": "The sheet has the bulk crystal's lattice, and hangs free. The cell is B₇₅N₇₅, over 406 Å², and 0.0 Å thick.", "known_errors": "This is one trajectory, and no yield or mean. The first collision changes smoothly with the aim and the energy, but what leaves and what damage stays can change wholly with a shift of a few tenths of an Å, as a real surface's vibrations would bring. The surface is undamaged, where one under a plasma is soon disordered. The electrons stay in their ground state, so an ion's neutralisation energy and any heating of the electrons are left out. Along the part of its path that lies no more than 1 Å outside the slab, Lindhard and Scharff's formula puts the projectile's loss to them at 0.2 eV (under 1% of its energy), which is only a rough guide for so slow an atom, and ignores the slab's gap, which should lessen it. The usual cells' sizes and frictions were tested with the learned potential NEP89 and a ZBL repulsion, on 780 impacts of Ar at 25 to 75 eV on 13 surfaces, against cells of about 800 to 1,500 atoms, which for the amorphous ones were wider but no deeper. The projectile's fate was the same in 97%, and the energy that it kept differed by a mean 0.4% of the impact's. Where either cell lost an atom off its top, both lost as many in about 70%. The counts of broken bonds differed by 28% of their mean. The sheet has no substrate, which would stiffen it, and could catch or send back what passes through. This sort of impact hasn't been checked against measurements.", "doubts": ["Some of these results are doubtful; see the notes after them."], "depths": "Depths count down from the host's top, which is the highest atom of its own elements in the slab at rest, outside any loose molecule, and are negative above that. Bonds are judged by distance.", "first_atoms_near_the_line_of_flight_in_r²SCAN": [{"atom": "B", "depth_Å": 0.0, "off_the_line_by_Å": 0.1, "bonded_to": "3 N", "its_shortest_bond_Å": 1.44, "Bader_charge_e": 2.22}, {"atom": "N", "depth_Å": 0.0, "off_the_line_by_Å": 1.38, "bonded_to": "3 B", "its_shortest_bond_Å": 1.44, "Bader_charge_e": -2.21}, {"atom": "N", "depth_Å": 0.0, "off_the_line_by_Å": 1.41, "bonded_to": "3 B", "its_shortest_bond_Å": 1.44, "Bader_charge_e": -2.22}, {"atom": "N", "depth_Å": 0.0, "off_the_line_by_Å": 1.54, "bonded_to": "3 B", "its_shortest_bond_Å": 1.44, "Bader_charge_e": -2.22}], "outcome_in_r²SCAN": "The Cl stays, and once relaxed lies 2.8 Å above the host's top, 2.57 Å from the nearest N. Nothing leaves within 701 fs. Once relaxed, the slab's remaining atoms are within 0.1 Å of their places, and no bond between them is broken or new.", "the_trajectory_in_r²SCAN": {"fs": 701, "steps": 362, "the_projectile's_greatest_depth_Å": -0.68, "its_closest_approaches_Å": {"B": 1.3, "N": 1.61}, "greatest_kinetic_energy_of_one_of_the_slab's_atoms_eV": {"B": {"in_the_trajectory": 9.8, "from_a_head-on_collision_of_two_free_atoms": 17.91}, "N": {"in_the_trajectory": 3.01, "from_a_head-on_collision_of_two_free_atoms": 20.3}}, "where_the_energy_is_at_the_end_eV": {"the_motion_of_all_that_left": 0.0, "the_motion_of_all_that_stayed": 6.15, "potential_energy": 4.95, "taken_up_by_friction": 14.07, "lost_by_the_total's_error": -0.17}, "some_steps": {"columns": ["fs", "the projectile's depth, Å", "its kinetic energy, eV", "its nearest atom, Å", "the slab's kinetic energy, eV", "the potential energy, eV"], "rows": [[0.8, -3.51, 25.24, "B 3.51", 0.0, -0.24], [6.1, -2.88, 25.24, "B 2.88", 0.0, -0.29], [11.5, -2.25, 24.81, "B 2.24", 0.02, 0.1], [17.0, -1.64, 20.95, "B 1.60", 0.26, 3.68], [21.1, -1.25, 9.94, "B 1.30", 3.32, 11.71], [26.6, -1.0, 1.55, "B 1.68", 13.7, 9.64], [56.8, -0.72, 0.83, "N 1.83", 7.64, 16.41], [98.1, -0.96, 0.15, "N 2.08", 8.97, 15.66], [258.5, -1.93, 0.21, "B 2.85", 11.29, 9.83], [382.8, -2.18, 0.04, "N 3.04", 8.59, 8.11], [506.9, -2.66, 0.15, "N 2.71", 7.16, 7.05], [671.7, -3.16, 0.01, "B 3.35", 6.2, 5.45]]}}, "the_hardest_collision": {"about": "The step with the greatest force on the projectile, before anything had left. Its potential energy counts from the slab at rest and the projectile far away, and is a single point in each method on r²SCAN's structures.", "fs": 21.1, "depth_Å": -1.25, "nearest_atom": "B", "distance_Å": 1.3, "r²SCAN_force_eV_per_Å": 45.3, "the_projectile's_kinetic_energy_eV": 9.94, "potential_energy_eV": {"r²SCAN": 11.71, "r²SCAN+rVV10": 11.56, "PBEsol": 10.76, "RPBE": 12.04}, "the_methods'_spread": "1.28 eV, which is 5% of the impact's energy"}, "afterwards": {"about": "The slab was relaxed in r²SCAN to forces of 0.06 eV/Å, which can leave a few tenths of an eV of strain. The lasting energy is that of this slab over the untouched slab's and the free projectile's. The other methods' are single points on r²SCAN's structures. One k-point couples the damage to its periodic images, so each method's value includes +0.00 eV, by which a shifted 2×2 mesh changes r²SCAN's on the same structures. Places are given less the layer's own drift and ripples.", "lasting_energy_eV (negative is downhill)": {"r²SCAN": -0.48, "r²SCAN+rVV10": -0.59, "PBEsol": -0.67, "RPBE": -0.36}, "methods_on_its_sign": "they agree", "net_moment_before_and_after_μB": [0.0, 1.0], "the_projectile's_place": "1.20 -0.78 2.76"}, "tests": [{"test": "The whole impact again in PBEsol, on the slab relaxed in that at the same lattice", "outcome": "The Cl is reflected, and keeps 0.20 eV (0.8% of its energy). Nothing else leaves within 644 fs. Once relaxed, atoms of the slab that have moved by over 1 Å: 2 B (the deepest began level with the host's top), of which 2 took a like atom's place. The furthest move is 2.51 Å. Bonds between its remaining atoms that are broken: 4 B–N. New ones: 4 B–N (1.45 Å). That is only a rearrangement, within 0.2 eV of the untouched slab's energy.", "the_projectile's_greatest_depth_Å": -0.34, "the_fastest_recoil_eV": 11.04}, {"test": "The whole impact again in RPBE, on the slab relaxed in that at the same lattice", "outcome": "The Cl is reflected, but lacks 0.04 eV along the normal to get away, and so would fall back, which wasn't followed. Nothing else leaves within 363 fs. No bond is left broken or new.", "the_projectile's_greatest_depth_Å": -0.81, "the_fastest_recoil_eV": 10.13}], "starting_structure": {"about": "36 atoms at and beneath the first contact, relaxed in r²SCAN. All places are in Cartesian Å, with x and y from the aim, and z from the host's top. The line of flight crosses x = y = 0 at z = 0.00.", "cell": [[18.754, -10.828, 0.0], [0.0, 21.655, 0.0], [0.0, 0.0, 14.0]], "r²SCAN_gap_on_these_k-points_eV": 5.44, "atoms": ["B -0.09 -0.03 0.00", "N 1.16 -0.76 0.00", "N -0.09 1.41 0.00", "N -1.34 -0.76 0.00", "B 2.41 -0.03 0.00", "B 1.16 2.13 0.00", "B 1.16 -2.20 0.00", "B -1.34 2.13 0.00", "B -1.34 -2.20 0.00", "B -2.59 -0.03 0.00", "N 2.41 1.41 0.00", "N -0.09 -2.92 0.00", "N -2.59 1.41 0.00", "N 3.66 -0.76 0.00", "N 1.16 3.58 0.00", "N 2.41 -2.92 0.00", "N -1.34 3.58 0.00", "N -2.59 -2.92 0.00", "N -3.84 -0.76 0.00", "B 3.66 2.13 0.00", "B 3.66 -2.20 0.00", "B -0.09 4.30 0.00", "B -0.09 -4.36 0.00", "B -3.84 2.13 0.00", "B -3.84 -2.20 0.00", "B 4.91 -0.03 0.00", "B 2.41 4.30 0.00", "B 2.41 -4.36 0.00", "B -2.59 4.30 0.00", "B -2.59 -4.36 0.00", "B -5.10 -0.03 0.00", "N 4.91 1.41 0.00", "N 3.66 3.58 0.00", "N 1.16 -5.09 0.00", "N -3.84 3.58 0.00", "N -1.34 -5.09 0.00"]}, "notes_on_the_results": {"doubts": ["The run reached its limit of time at 701 fs, while an atom was still fast or loose or might rebound, so more might yet have happened."]}, "run_times": ["r²SCAN relaxation in VASP (150 atoms): 1,069 s on 32 vCPUs (AMD EPYC).", "single points of a free atom or molecule in VASP, in several spin states (r²SCAN) (1 atoms): 28 s on 16 vCPUs (AMD EPYC).", "a leg of a r²SCAN trajectory in VASP, 20 runs (151 atoms): 3,004 to 10,969 s each on 32 vCPUs (AMD EPYC, Intel Xeon).", "single points in VASP (r²SCAN, r²SCAN+rVV10, PBEsol, RPBE), 3 runs (150 to 151 atoms): 364 to 550 s each on 32 vCPUs (Intel Xeon).", "single points of a free atom or molecule in VASP, in several spin states (r²SCAN, r²SCAN+rVV10, PBEsol, RPBE) (1 atoms): 68 s on 16 vCPUs (AMD EPYC).", "r²SCAN relaxation in VASP, after an impact (151 atoms): 4,649 s on 32 vCPUs (Intel Xeon).", "single point in VASP (r²SCAN), 2 runs (150 to 151 atoms): 691 to 967 s each on 32 vCPUs (AMD EPYC, Intel Xeon).", "r²SCAN single point in VASP, with Bader's charges by critic2 (150 atoms): 297 s on 32 vCPUs (Intel Xeon).", "PBEsol relaxation in VASP (150 atoms): 307 s on 32 vCPUs (AMD EPYC).", "single points of a free atom or molecule in VASP, in several spin states (PBEsol) (1 atoms): 25 s on 16 vCPUs (AMD EPYC).", "a leg of a PBEsol trajectory in VASP, 5 runs (151 atoms): 7,134 to 7,406 s each on 32 vCPUs (AMD EPYC, Intel Xeon).", "PBEsol relaxation in VASP, after an impact (150 atoms): 614 s on 32 vCPUs (AMD EPYC).", "RPBE relaxation in VASP (150 atoms): 306 s on 32 vCPUs (AMD EPYC).", "single points of a free atom or molecule in VASP, in several spin states (RPBE) (1 atoms): 13 s on 16 vCPUs (AMD EPYC).", "a leg of a RPBE trajectory in VASP, 4 runs (151 atoms): 6,968 to 7,384 s each on 32 vCPUs (AMD EPYC, Intel Xeon)."]}